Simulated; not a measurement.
{"material": "amorphous SiO₂/largely crystalline HfO₂ with an oxide layer of Sr", "family": "dipole layers between amorphous silica and largely crystalline hafnia", "design": {"dopant": "Sr", "codopant": null, "share": 50}, "added_cations_1e14_per_cm2": {"Sr": 7.26}, "method": "Learned potentials made this structure. NEP89 quenched the two films, and PET-MAD relaxed them, and then, with every mass set to 25 u, melted the middle of the stack at 5000 K, held it at 3200 K for 4.5 ps, cooled it to 1400 K in 9 ps and then to 100 K, and relaxed it. r²SCAN at 500 eV (PAW, Γ point, dipole correction) then relaxed it for up to 12 steps, towards 0.12 eV/Å. Atoms tagged 0 stayed where the potentials put them, and those tagged 2 moved as one body. The undoped stacks' and crystalline oxides' values were calculated beforehand in the DFT code, with the same PAW files. A threshold shift is the vacuum step of a blank, which is the same stack with a layer of HfO₂, less this stack's.", "check_against_measurements": "This method missed its check: for six elements, differences between mean shifts were 0.32 V off, where 0.25 was allowed and predicting no change gives 0.44. That supports a large change's direction, and not its size. The other quantities are unchecked. Measured with Sr alone, in other stacks: the most negative of five caps of unknown dose (Kirsch et al., Applied Physics Letters, 2008), whose shifts were 0.25 to 0.6 V in size (Sivasubramani et al., VLSI Symposium 2007).", "limits": "There is no silicon channel, gate metal or fixed charge, and the layer was put at the interface by hand. The potentials have no explicit long-range electrostatics. PET-MAD's energies favour large dipoles more than r²SCAN's do, so it probably exaggerates differences between layers. The slab's free faces can set its gap. The melt's height is fixed by an assumed volume for each oxide, which the added thickness mostly repeats.", "note": "This is one small glass. Its step scatters from glass to glass by 0.6 to 1.2 V, depending on the layer, so only the mean of many is a prediction. A state's shares are as the DFT code divides it among the atoms, and another division would give other shares.", "zero_of_the_shifts": "The blank only adds HfO₂ to HfO₂, which should shift nothing, yet its vacuum step lies 0.26 ± 0.05 V from that of the stack with no layer, for an unknown cause. So the zero of these shifts is unsure by about that much, and those from the blank were mostly more negative than the measured ones.", "threshold_shift_of_all_cells_V": {"mean": -1.185, "standard_error": 0.085, "cells": 127, "mean_from_the_stack_with_no_layer": -0.909}, "r2SCAN": {"vacuum_step_hafnia_less_silica_eV": -0.847, "slab_gap_eV": 4.239, "highest_filled_state_shares": {"O": 0.93, "Si": 0.02, "Hf": 0.03, "Sr": 0.02}, "lowest_empty_state_shares": {"O": 0.52, "Si": 0.02, "Hf": 0.28, "Sr": 0.18}, "threshold_shift_V": -0.541, "largest_force_left_eV_per_angstrom": 0.07, "dopants": {"Sr": {"effective_coordination_number": 5.43, "oxygen_bond_angstrom": 2.548, "share_of_its_oxygens_on_Si": 0.52, "share_of_its_oxygens_on_Hf": 0.61}}, "Si_O_Si_bridges": 42, "oxygens_on_one_Si": 12, "O_O_bonds": 0}, "structure_from_the_learned_potentials": {"cell_angstrom": [10.5, 10.5, 29.0], "elements": "O O O Si O O Si Si O O O O O O Si O O Si Si O O O Si O O Si Si Si Si O O O Si Si O O O O O O O O O Si O Si O O O O O O Si Si Si O Si O Si O Si O O Si O Si Si O O O O O O O Hf O O O Hf O O O Hf O O O O Hf Hf Hf O Hf Hf Hf O Hf Hf O Hf O Hf Hf O O O Hf Hf O O O O O Hf O O O Hf O O O Hf Hf O Hf O Hf Hf O O O O O O O O O Hf O O O O O O O O O Sr Sr O Sr O Sr Sr O O O Sr Sr O Sr", "tags": "0010101110110011100001100000111101010111100011001100110001111111000011002121222112111212221121211121112122122111121222122221211111122211222212121111111111111111", "positions_angstrom": [[1.993, 1.491, 8.835], [4.124, 2.274, 7.438], [1.585, 9.661, 12.243], [9.264, 4.665, 5.913], [8.56, 8.86, 9.963], [5.684, 2.677, 5.406], [4.659, 9.911, 9.572], [3.738, 4.052, 11.095], [8.812, 2.604, 12.268], [8.797, 4.752, 7.468], [2.048, 9.506, 14.877], [0.968, 5.836, 9.77], [2.145, 7.383, 7.898], [10.11, 0.345, 8.59], [6.407, 5.305, 10.589], [0.325, 0.845, 13.943], [3.605, 3.497, 9.621], [0.971, 0.713, 7.827], [4.201, 2.12, 5.832], [4.209, 0.537, 5.47], [8.827, 8.846, 5.923], [4.016, 2.805, 12.125], [8.72, 10.27, 9.184], [0.707, 1.694, 6.544], [6.186, 9.282, 5.902], [2.077, 8.446, 6.665], [9.853, 7.606, 6.233], [4.667, 9.713, 6.291], [4.856, 1.352, 12.076], [2.271, 7.217, 11.721], [7.146, 4.522, 11.793], [6.628, 4.615, 9.141], [0.854, 7.152, 8.862], [9.374, 2.25, 10.71], [7.365, 2.613, 7.537], [4.844, 5.232, 11.036], [4.688, 10.034, 7.879], [3.306, 9.197, 10.155], [0.061, 5.718, 12.319], [0.845, 8.404, 9.939], [4.453, 0.435, 13.324], [10.065, 7.369, 7.859], [2.804, 2.816, 5.259], [7.881, 3.848, 8.455], [4.757, 0.774, 10.529], [7.348, 3.192, 12.671], [1.689, 9.894, 7.27], [1.978, 3.761, 7.536], [8.817, 3.35, 9.663], [7.038, 6.761, 10.539], [3.549, 8.567, 5.99], [7.71, 10.076, 7.926], [2.022, 8.706, 11.018], [1.303, 5.878, 11.381], [2.926, 2.761, 8.405], [8.186, 3.61, 5.24], [1.425, 3.113, 6.151], [5.928, 9.03, 10.037], [0.896, 9.864, 13.765], [10.119, 8.884, 13.992], [7.22, 8.361, 10.775], [0.405, 2.147, 10.908], [6.395, 1.901, 12.338], [0.918, 4.927, 15.416], [9.304, 6.249, 5.497], [7.235, 2.443, 5.915], [7.643, 9.903, 6.316], [7.726, 0.898, 5.624], [8.468, 0.873, 10.386], [2.356, 4.653, 11.636], [0.268, 4.088, 5.58], [0.856, 7.983, 5.682], [8.294, 4.843, 23.707], [3.972, 8.285, 20.087], [1.75, 3.09, 23.331], [10.134, 3.904, 15.072], [8.292, 1.344, 23.703], [0.278, 10.092, 21.946], [9.665, 8.341, 22.232], [4.264, 6.216, 17.77], [8.376, 1.337, 15.609], [0.276, 3.093, 21.944], [3.808, 0.159, 15.374], [7.378, 8.512, 15.82], [1.91, 4.822, 19.732], [3.001, 10.098, 21.748], [8.946, 8.4, 20.02], [1.751, 10.091, 23.333], [1.751, 6.59, 23.327], [7.001, 6.591, 23.335], [4.409, 8.676, 15.786], [8.464, 3.054, 19.56], [4.417, 8.343, 22.23], [7.416, 10.313, 16.58], [3.045, 8.343, 23.699], [8.194, 10.257, 19.566], [8.195, 6.518, 19.528], [5.219, 6.109, 15.1], [6.997, 3.091, 23.332], [9.417, 1.299, 20.129], [5.66, 4.807, 18.411], [0.446, 5.326, 18.488], [0.602, 1.342, 23.759], [3.484, 0.205, 17.502], [3.045, 4.841, 23.698], [9.664, 1.341, 22.232], [8.319, 3.282, 15.951], [5.854, 8.345, 23.76], [5.527, 3.09, 21.942], [6.488, 9.91, 18.387], [1.48, 7.131, 18.558], [2.245, 4.71, 14.523], [2.981, 3.086, 19.638], [3.003, 6.593, 21.744], [6.695, 4.028, 16.848], [5.529, 6.593, 21.945], [4.412, 1.341, 22.232], [0.604, 4.844, 23.757], [9.092, 10.17, 17.766], [8.252, 10.092, 21.748], [7.0, 10.092, 23.332], [9.663, 4.842, 22.232], [8.295, 8.341, 23.705], [5.666, 7.374, 16.444], [0.604, 8.339, 23.758], [3.201, 6.59, 19.506], [5.101, 1.084, 18.277], [2.882, 1.873, 15.288], [5.679, 0.89, 16.221], [4.182, 1.345, 20.081], [7.062, 1.747, 19.009], [8.251, 6.592, 21.749], [0.279, 6.591, 21.938], [5.852, 4.841, 23.756], [4.416, 3.085, 18.066], [9.613, 4.902, 20.068], [4.416, 4.841, 22.228], [5.851, 1.341, 23.758], [2.998, 3.087, 21.745], [3.043, 1.343, 23.708], [7.149, 4.64, 19.718], [8.249, 3.095, 21.748], [6.667, 6.712, 18.259], [5.531, 10.092, 21.939], [1.322, 4.429, 16.939], [7.47, 8.629, 12.324], [8.906, 6.884, 13.516], [1.16, 2.868, 13.042], [1.615, 1.954, 18.967], [10.411, 8.274, 16.688], [0.465, 6.462, 15.346], [0.904, 1.905, 16.674], [3.013, 7.128, 14.325], [9.354, 3.361, 17.769], [9.384, 6.479, 17.955], [7.239, 3.607, 14.208], [4.518, 3.721, 15.306], [8.487, 0.165, 13.152], [4.4, 4.883, 20.089], [2.258, 10.09, 19.54]]}, "structure_after_r2SCAN": {"cell_angstrom": [10.5, 10.5, 29.0], "elements": "O O O Si O O Si Si O O O O O O Si O O Si Si O O O Si O O Si Si Si Si O O O Si Si O O O O O O O O O Si O Si O O O O O O Si Si Si O Si O Si O Si O O Si O Si Si O O O O O O O Hf O O O Hf O O O Hf O O O O Hf Hf Hf O Hf Hf Hf O Hf Hf O Hf O Hf Hf O O O Hf Hf O O O O O Hf O O O Hf O O O Hf Hf O Hf O Hf Hf O O O O O O O O O Hf O O O O O O O O O Sr Sr O Sr O Sr Sr O O O Sr Sr O Sr", "tags": "0010101110110011100001100000111101010111100011001100110001111111000011002121222112111212221121211121112122122111121222122221211111122211222212121111111111111111", "positions_angstrom": [[1.993, 1.491, 8.835], [4.124, 2.274, 7.438], [1.577, 9.663, 12.19], [9.264, 4.665, 5.913], [8.566, 8.878, 9.98], [5.684, 2.677, 5.406], [4.646, 9.931, 9.546], [3.726, 4.081, 11.065], [8.811, 2.605, 12.214], [8.797, 4.752, 7.468], [1.972, 9.402, 14.806], [0.946, 5.822, 9.736], [2.145, 7.383, 7.898], [10.11, 0.345, 8.59], [6.389, 5.328, 10.525], [0.254, 0.75, 13.891], [3.621, 3.528, 9.591], [0.971, 0.713, 7.827], [4.201, 2.12, 5.832], [4.209, 0.537, 5.47], [8.827, 8.846, 5.923], [3.994, 2.816, 12.08], [8.719, 10.275, 9.177], [0.707, 1.694, 6.544], [6.186, 9.282, 5.902], [2.077, 8.446, 6.665], [9.853, 7.606, 6.233], [4.667, 9.713, 6.291], [4.857, 1.378, 11.961], [2.247, 7.198, 11.673], [7.204, 4.581, 11.702], [6.598, 4.592, 9.101], [0.854, 7.152, 8.862], [9.384, 2.249, 10.677], [7.365, 2.613, 7.537], [4.844, 5.246, 11.034], [4.688, 10.034, 7.879], [3.317, 9.19, 10.144], [0.01, 5.725, 12.261], [0.838, 8.412, 9.916], [4.476, 0.401, 13.158], [10.065, 7.369, 7.859], [2.804, 2.816, 5.259], [7.881, 3.848, 8.455], [4.714, 0.839, 10.416], [7.353, 3.222, 12.554], [1.689, 9.894, 7.27], [1.978, 3.761, 7.536], [8.836, 3.363, 9.644], [6.984, 6.791, 10.392], [3.549, 8.567, 5.99], [7.71, 10.076, 7.926], [2.025, 8.694, 10.983], [1.263, 5.862, 11.348], [2.926, 2.761, 8.405], [8.186, 3.61, 5.24], [1.425, 3.113, 6.151], [5.937, 9.105, 10.03], [0.835, 9.775, 13.69], [10.068, 8.784, 13.848], [7.195, 8.362, 10.733], [0.41, 2.086, 10.859], [6.384, 1.958, 12.177], [0.875, 4.792, 15.235], [9.304, 6.249, 5.497], [7.235, 2.443, 5.915], [7.643, 9.903, 6.316], [7.726, 0.898, 5.624], [8.447, 0.891, 10.353], [2.328, 4.645, 11.586], [0.268, 4.088, 5.58], [0.856, 7.983, 5.682], [8.178, 4.736, 23.449], [3.864, 8.169, 19.827], [1.634, 2.983, 23.073], [10.102, 3.77, 14.879], [8.176, 1.236, 23.445], [0.163, 9.984, 21.688], [9.549, 8.233, 21.974], [4.168, 6.122, 17.51], [8.272, 1.246, 15.394], [0.161, 2.985, 21.686], [3.761, 0.063, 15.192], [7.351, 8.376, 15.61], [1.794, 4.714, 19.494], [2.886, 9.991, 21.49], [8.856, 8.294, 19.757], [1.635, 9.984, 23.075], [1.635, 6.482, 23.069], [6.886, 6.483, 23.077], [4.404, 8.593, 15.54], [8.357, 2.952, 19.327], [4.301, 8.236, 21.972], [7.329, 10.189, 16.344], [2.929, 8.236, 23.441], [8.093, 10.156, 19.325], [8.098, 6.403, 19.288], [5.194, 6.001, 14.882], [6.882, 2.983, 23.074], [9.307, 1.195, 19.876], [5.56, 4.713, 18.181], [0.335, 5.181, 18.234], [0.486, 1.235, 23.501], [3.411, 0.111, 17.264], [2.929, 4.733, 23.44], [9.549, 1.234, 21.974], [8.274, 3.179, 15.765], [5.738, 8.237, 23.502], [5.411, 2.983, 21.684], [6.399, 9.809, 18.136], [1.37, 7.017, 18.306], [2.214, 4.611, 14.356], [2.873, 2.983, 19.38], [2.888, 6.485, 21.486], [6.644, 3.879, 16.682], [5.413, 6.485, 21.687], [4.296, 1.233, 21.974], [0.488, 4.736, 23.499], [8.997, 10.083, 17.522], [8.137, 9.984, 21.49], [6.884, 9.984, 23.074], [9.547, 4.734, 21.974], [8.179, 8.234, 23.447], [5.619, 7.265, 16.222], [0.488, 8.231, 23.5], [3.085, 6.48, 19.248], [5.029, 1.01, 18.047], [2.803, 1.765, 15.023], [5.604, 0.812, 15.996], [4.082, 1.247, 19.827], [6.959, 1.642, 18.783], [8.136, 6.484, 21.491], [0.163, 6.483, 21.68], [5.737, 4.734, 23.498], [4.315, 2.987, 17.812], [9.512, 4.794, 19.825], [4.3, 4.734, 21.97], [5.735, 1.233, 23.5], [2.882, 2.979, 21.487], [2.928, 1.235, 23.45], [7.044, 4.539, 19.481], [8.133, 2.987, 21.49], [6.571, 6.612, 18.032], [5.415, 9.985, 21.681], [1.286, 4.259, 16.743], [7.4, 8.56, 12.292], [8.794, 6.791, 13.456], [1.325, 2.663, 12.962], [1.522, 1.828, 18.73], [10.331, 8.166, 16.538], [0.419, 6.328, 15.228], [0.813, 1.739, 16.444], [2.928, 7.014, 14.231], [9.319, 3.272, 17.565], [9.272, 6.342, 17.712], [7.19, 3.636, 14.079], [4.477, 3.607, 15.108], [8.478, 0.118, 12.996], [4.289, 4.776, 19.83], [2.171, 9.967, 19.278]]}, "run_times": ["melt and quench of 2 cells with the learned potential PET-MAD, 64 runs (160 atoms): 2,060 to 5,392 s each on 4 vCPUs (AMD EPYC, Intel Xeon).", "r²SCAN relaxation, 127 runs (160 atoms): 83 to 706 s each on 16 vCPUs (AMD EPYC, Intel Xeon).", "HSE06 single point, 4 runs (160 atoms): 406 to 810 s each on 16 vCPUs (AMD EPYC, Intel Xeon)."]}